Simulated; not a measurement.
{"formula": "Fr2GaF5", "space_group": "P4/mmm", "property": "electric field gradients and quadrupole couplings", "method": {"name": "r²SCAN", "program": "dft", "known_error": "In our tests on 74 crystals, 83 quadrupole couplings of various elements lay typically 10% from the measured ones, and within 25% four times in five, though small ones can be far off."}, "notes": ["The gradients are for atoms at rest. Vzz is the tensor's principal value of largest size. A coupling is the size of eQVzz/h, for the isotope's tabulated quadrupole moment Q (Stone, IAEA, INDC(NDS)-0833, 2021). A site's number counts its element's sites in the structure's order.", "We haven't compared a gradient at Fr with measurement, so the known error doesn't cover it.", "The values leave out spin–orbit coupling.", "The remaining notes are on the crystal's structure and ground state.", "Nearly all the compounds of Fr from which the hull is built are copies of like elements' compounds, so a missing competing phase is likelier than usual.", "The gap of a halide in r²SCAN is typically 25 to 35% too narrow, by our tests.", "With spin–orbit coupling a gap in r²SCAN is usually too narrow, so it needn't be nearer the real one than the gap without."], "caution": "Some of these results are doubtful; see the notes after them.", "values": {"sites": {"Fr": {"Vzz_1e21_V_per_m2": 23.6, "asymmetry": 0.87}, "Ga": {"Vzz_1e21_V_per_m2": 9.63, "asymmetry": 0.0, "Vzz_axis": "along c (towards a neighbouring F)", "isotope": "69Ga", "quadrupole_coupling_size_MHz": 39.8, "highest_NQR_line_MHz": 19.9}, "F1": {"Vzz_1e21_V_per_m2": 12.5, "asymmetry": 0.0}, "F2": {"Vzz_1e21_V_per_m2": 9.39, "asymmetry": 0.06}}}, "structure": {"cell": {"a": 6.734, "c": 4.03}, "sites": [["Fr", "2e", 0, 0.5, 0.5], ["Ga", "1a", 0, 0, 0], ["F", "1b", 0, 0, 0.5], ["F", "4j", 0.1963, 0.1963, 0]], "relaxed_in": "r²SCAN", "starting_structure": "a guess, made by putting other elements into another crystal's structure, with its cell estimated from like compounds, by learned potentials and a fit to DFT's volumes"}, "ground_state": {"method": "r²SCAN", "program": "dft", "energy_above_hull_meV_per_atom": 0, "magnetic_order": "none"}, "notes_on_the_results": {"notes": ["By Löwdin's projections, Ga's p orbital along the axis of Vzz holds 0.38 electrons, and the two across it 0.40 each on average. These counts move charge from anions to cations, so they compare only between sites with like neighbours, and to about 0.03 electron. In our tests an imbalance of under 0.2 electron followed the gradient poorly.", "Where the asymmetry is near 1, Vzz's sign and axis say little."]}, "run_times": {"this_property": ["r²SCAN single point with electric field gradients (8 atoms, 192 k-points): 13 s on 4 vCPUs (Intel Xeon).", "r²SCAN single point (8 atoms, 192 k-points): 21 s on 4 vCPUs (Intel Xeon).", "Together these used 2.3 vCPU-minutes."]}}